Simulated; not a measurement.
{"formula": "Au5Bi", "space_group": "Cmmm", "property": "plasma frequency and Fermi velocity", "method": {"name": "r²SCAN", "program": "The DFT code and BoltzTraP2 26.3.1", "known_error": "In our tests on 28 metals, its plasma frequencies missed the measured ones by 13% in the median and were mostly too high, most of all in the magnets Fe and FeSn, at 1.7 and 2.6 times the measured."}, "notes": ["BoltzTraP2 interpolated the bands from 2040 irreducible k-points. The sums over the Fermi surface are at 300 K, without spin–orbit coupling. The plasma frequency is Drude's, unscreened. All electrons are taken to have one mean free path λ, which isn't calculated. Correlations that make electrons heavier are left out."], "values": {"plasma_frequency_eV": 5.95, "rms_fermi_velocity_1e5_m_per_s": 9.02, "resistivity_times_mean_free_path_1e-16_ohm_m2": 13.3, "lowest_plasma_frequency_eV": 5.44, "highest_plasma_frequency_eV": 6.47, "resistivity_times_mean_free_path_along_best_axis_1e-16_ohm_m2": 11.2, "resistivity_times_mean_free_path_along_worst_axis_1e-16_ohm_m2": 16.0}, "structure": {"cell": {"a": 4.464, "b": 12.425, "c": 4.212}, "sites": [["Au", "2a", 0, 0, 0], ["Au", "4i", 0, 0.324, 0], ["Au", "4j", 0, 0.1692, 0.5], ["Bi", "2c", 0.5, 0, 0.5]], "relaxed_in": "r²SCAN", "starting_structure": "a calculated one from the Alexandria database"}, "ground_state": {"method": "r²SCAN", "program": "dft", "energy_above_hull_meV_per_atom": 89, "magnetic_order": "none"}, "notes_on_the_results": {"notes": ["The plasma frequency is 6.47 eV along a, 5.90 along c and 5.44 along b, with a root mean square of 5.95. On their own k-mesh, these sums have 0.32 states per eV and atom at the Fermi level.", "The resistivity times λ is 11.2 × 10⁻¹⁶ Ω m² along a, 13.6 along c and 16.0 along b, with a harmonic mean of 13.3."]}, "run_times": {"this_property": ["r²SCAN single point with band energies (6 atoms, 400 k-points, bands at 115 k-points): 17 s on 4 vCPUs (AMD EPYC).", "r²SCAN single point with band energies, 7 runs (6 atoms, 400 k-points): from 9 s (bands at 320 k-points) to 15 s (bands at 1,020 k-points) on 16 vCPUs, summing to 81 s.", "BoltzTraP2, band interpolation and Boltzmann transport, 4 runs (6 atoms, 4 bands): from 7 s (115 irreducible k-points) to 30 s (2,040 irreducible k-points) on 4 vCPUs (AMD EPYC), summing to 59 s.", "Together these used 27 vCPU-minutes."]}}